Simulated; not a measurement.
{"formula": "Ge2TeSe", "space_group": "R3m", "property": "point defect", "of": {"defect": "interstitial H"}, "method": {"name": "r²SCAN+rVV10 supercell at one k-point, searched from several starting structures in PBEsol, corrected for its size, and set against HSE06's band edges", "program": "VASP 6.6.1, with our DFT code for the band edges and the permittivity, and pydefect 0.10.1 for the correction", "known_error": "Hydrogen's levels were 0.07 eV from measured ones on average in eight semiconductors; formation energies were 0.5 eV off for Schottky and Frenkel pairs, nearly all in halides, and a like calculation of neutral oxygen vacancies was 0.8 eV off."}, "notes": ["Charges from +1 to −1 were calculated, in a supercell of 48 atoms whose images lie 11.4 Å apart. There, at one mean-value k-point, away from Γ, VASP relaxed twelve defect structures with PBEsol, and then, with r²SCAN+rVV10, the best at each charge that the defect held. A relaxation stops, often at its first step in the second functional, once it is predicted to gain under 4 meV more in the first or 8 meV in the second, and that gain is counted. One that runs out of steps may have up to 50 meV left. The size correction (after Kumagai and Oba) uses a static permittivity of 16 to 26 by axis.", "H₂ is taken as no richer than at 1000 K and 1 bar, and all else is at 0 K.", "Only its likeliest places were calculated, so a lower one may have been missed. Only the nearest neighbours are listed, so longer bonds may be left out.", "The remaining notes are on the crystal's structure and ground state.", "With spin–orbit coupling a gap in r²SCAN+rVV10 is usually too narrow, so it needn't be nearer the real one than the gap without."], "caution": "The crystal's structure or ground state is in some doubt; see the notes after the results.", "values": {"host_band_gap_eV": 0.45, "stable_charges": [0, -1], "transition_levels": [{"charges": "0/-1", "above_valence_band_eV": 0.01, "below_conduction_band_eV": 0.44, "kind": "shallow acceptor"}], "formation_energy_with_fermi_level_at_valence_band_top_eV": {"+1": 1.48, "0": 0.89, "-1": 0.91}, "formation_energy_with_fermi_level_in_mid_gap_eV": 0.68, "growth_for_these_energies": {"favours_the_defect": "most", "chemical_potentials_from_elements_at_0_K_eV": {"H": -0.71}, "in_equilibrium_with": ["H₂ gas at 1000 K and 1 bar"]}}, "structure": {"cell": {"a": 3.941, "c": 23.933}, "sites": [["Ge", "3a", 0, 0, 0], ["Ge", "3a", 0, 0, 0.17], ["Te", "3a", 0, 0, 0.5681], ["Se", "3a", 0, 0, 0.3864]], "relaxed_in": "r²SCAN+rVV10", "starting_structure": "a calculated one from the Alexandria database"}, "ground_state": {"method": "r²SCAN+rVV10", "program": "our DFT code", "energy_above_hull_meV_per_atom": 85, "magnetic_order": "none"}, "notes_on_the_results": {"notes": ["Aligned by the mean electrostatic potential, HSE06's valence-band top lies 0.04 eV below r²SCAN+rVV10's, and its conduction-band bottom 0.15 eV above r²SCAN+rVV10's, whose gap is 0.26 eV with the supercell's settings. These values leave out spin–orbit coupling, which narrows the ground state's gap by 0.14 eV. Unless it is said below, a deep level stays put while those edges move, so its depth changes by that edge's shift.", "The level (0/−1) is shallow: no deeper state of its hole was found by a search that began in PBEsol, and a hydrogen-like model with a calculated band mass of 0.4 free-electron masses binds it by roughly 0.011 eV. No positive state was found to be stable in the gap (though the crossing (+1/−1) lies only 0.29 eV inside the valence band).", "At a charge of −1, it has 1 Ge at 1.70 Å, and one Ge atom has moved 0.7 Å towards it.", "At a charge of +1 it or the atoms near it can rearrange, but the best such structure that was found misses being stable by 0.59 eV where it comes nearest: it has 1 Ge at 1.55 Å.", "The remaining notes are on the crystal's structure and ground state.", "Another structure of this formula, one from the Materials Project in space group R-3m, whose strongest bonds, judged by their lengths, form a three-dimensional network, lies 11 meV per atom below the crystal.", "In r²SCAN+rVV10, a gap as narrow as this crystal's is often half the real one, or less."]}, "run_times": {"this_property": ["Our DFT code, r²SCAN single point, 2 runs (4 atoms): 5 s (100 k-points) and 7 s (432 k-points) on 4 vCPUs (AMD EPYC).", "Our DFT code, r²SCAN single point with band energies, 6 runs (4 atoms, 256 k-points): from 6 s (bands at 23 k-points) to 10 s (bands at 152 k-points) on 4 vCPUs (AMD EPYC), summing to 45 s.", "Our DFT code, HSE06 single point with band energies (4 atoms, 196 k-points, bands at 6 k-points): 80 s on 16 vCPUs (AMD EPYC).", "Our DFT code, r²SCAN DFPT Γ-point phonons, permittivity and Born charges with their ground state (4 atoms, 256 k-points, 864-point k-mesh for the density and further k-points of its own for the field's response): 37 s on 16 vCPUs (AMD EPYC).", "pydefect, finite-size charge corrections, 12 runs: 2 to 3 s each on 4 vCPUs (AMD EPYC), summing to 29 s.", "Its runs, timed or not, include those on the perfect crystal, and any on an element, but not those behind its hull of competing phases."]}}